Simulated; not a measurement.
{"material": "amorphous Co₇₇B₁₃Ti₁₀", "nominal_atomic_percent": {"B": 13.0, "Co": 77.0, "Ti": 10.0}, "how_its_cells_were_made": "The learned potential PET-OMat-S 1.0 cooled 4 melts of about 100 atoms (starting temperature 2600 to 3100 K) at 72 to 86 K/ps, with its pressure corrected to DFT's, to 45% of their starting temperature, and then to 300 K in a few ps. VASP, in r²SCAN at one k-point, with collinear spin from a ferromagnetic start, then relaxed each glass's atoms and volume at 0 K. So fast a quench leaves more disorder than a real glass has, and the composition may really crystallise or unmix.", "cell": "Number 4 of 4. One cell's values scatter about the glass's.", "atoms_in_the_cell": {"B": 13, "Co": 77, "Ti": 10}, "structure": {"method": "A learned potential's quench, relaxed in r²SCAN by VASP.", "cubic_cell_side_angstrom": 10.216, "positions_angstrom": {"B": [[0.66, 8.29, 6.4], [2.61, 1.52, 3.39], [7.35, 1.53, 1.87], [4.86, 0.93, 9.69], [6.28, 5.03, 0.75], [10.04, 8.39, 0.77], [7.04, 7.27, 1.05], [4.66, 6.58, 3.21], [7.87, 5.65, 6.19], [4.74, 4.9, 6.25], [8.05, 9.85, 8.85], [0.59, 1.44, 6.27], [1.66, 5.76, 7.9]], "Co": [[8.37, 1.4, 3.72], [3.38, 5.15, 4.4], [1.57, 8.83, 9.79], [0.01, 9.75, 2.41], [0.66, 2.85, 9.66], [5.04, 4.44, 2.59], [1.49, 0.83, 9.43], [8.44, 9.09, 4.04], [6.15, 6.73, 9.39], [6.6, 1.81, 5.62], [9.66, 5.06, 5.33], [3.28, 2.27, 9.89], [9.15, 5.45, 2.83], [3.79, 7.89, 9.89], [6.65, 8.27, 5.54], [8.65, 4.13, 7.46], [6.52, 4.47, 8.9], [8.17, 6.22, 8.23], [7.94, 9.78, 1.69], [0.64, 3.89, 7.23], [1.49, 1.84, 1.51], [2.65, 7.31, 3.9], [4.14, 5.88, 8.29], [7.72, 3.6, 1.87], [6.46, 0.03, 4.01], [1.43, 3.28, 5.18], [0.09, 5.12, 9.24], [3.51, 10.17, 8.48], [5.73, 5.91, 4.72], [2.43, 0.96, 5.4], [1.36, 6.38, 5.97], [4.09, 8.49, 2.26], [9.7, 10.11, 10.0], [2.87, 4.5, 6.61], [1.14, 5.41, 3.47], [7.25, 8.4, 7.78], [9.37, 1.69, 1.49], [8.51, 3.32, 9.74], [9.65, 1.63, 8.1], [6.9, 5.84, 2.53], [10.05, 4.02, 1.26], [5.1, 6.69, 1.23], [1.09, 9.98, 7.43], [6.12, 6.37, 7.02], [0.64, 1.42, 3.75], [6.35, 8.12, 2.9], [7.32, 2.27, 7.87], [3.94, 2.36, 1.99], [3.0, 5.99, 1.96], [0.38, 6.33, 1.14], [2.39, 7.79, 7.84], [1.8, 8.07, 1.68], [8.24, 5.62, 0.38], [2.19, 6.28, 9.84], [4.82, 8.3, 7.67], [2.24, 3.5, 3.04], [8.28, 8.09, 9.97], [6.08, 0.38, 8.16], [6.45, 4.04, 6.46], [3.79, 6.79, 6.07], [2.45, 4.12, 8.82], [2.27, 2.08, 7.46], [9.03, 7.53, 6.27], [2.13, 4.17, 0.87], [6.03, 2.23, 3.22], [4.24, 0.46, 3.6], [2.15, 9.63, 3.47], [8.74, 7.6, 2.12], [9.21, 2.49, 5.73], [4.61, 8.43, 4.59], [5.6, 0.47, 1.63], [4.32, 4.68, 0.1], [7.98, 6.73, 4.39], [2.53, 8.82, 5.75], [7.63, 1.13, 10.07], [9.86, 3.4, 3.5], [0.17, 9.89, 5.15]], "Ti": [[4.79, 0.19, 6.11], [5.95, 9.13, 10.14], [4.27, 2.89, 4.84], [8.32, 0.07, 6.46], [5.86, 2.74, 0.43], [10.16, 7.56, 8.53], [7.39, 4.0, 4.32], [0.23, 7.63, 4.07], [4.7, 2.82, 7.91], [3.19, 0.07, 1.0]]}}, "density": {"method": "The volume that VASP's r²SCAN gave after the learned potential's quench.", "known_error": "Against 31 measured amorphous metals it was 3% high on average, and its root-mean-square error in a change was 9%.", "g_per_cm3": 8.03}}